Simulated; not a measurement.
{"formula": "Cs3Pb2NpSe6", "space_group": "C2/m", "property": "Bader charges", "method": {"name": "r²SCAN+rVV10, with Bader's analysis of the density", "program": "our DFT code", "known_error": "In our tests on over 100 crystals, our DFT code's and VASP's mean charges of an element differed by 0.01 e in the median, and by about 0.3 e at most, in perchlorates, where our DFT code's match a calculation with all the electrons."}, "notes": ["A Bader charge is not an oxidation state: in a salt it's usually smaller, and in an alloy it also counts how the atoms share the space.", "Our own script averages the atoms' charges, and gives any maximum of the density on a bond between two like atoms of a non-metal or metalloid to those atoms.", "Electrons between the atoms, as in an electride, count as an atom's unless the density has a maximum there.", "The values leave out spin–orbit coupling.", "The remaining notes are on the crystal's structure and ground state.", "A partly filled 5f shell has several states in r²SCAN, and a calculation can end in one that is up to 0.1 eV per atom above the lowest, with another gap and another ranking of the magnetic orders.", "The ground state's moments on neptunium are the spins alone, without the orbital moments that spin–orbit coupling brings. The real moments on neptunium, and their order, may be quite different, or they may vanish.", "The ground state's band edges weren't searched for again with spin–orbit coupling, so its gap with that may be too wide. The ground state's two gaps alone don't show whether spin–orbit coupling has inverted the bands.", "r²SCAN+rVV10 can give a metal moments that are too large, or that the real one lacks, and can choose the wrong order."], "caution": "The crystal's structure or ground state is in some doubt; see the notes after the results.", "values": {"mean_charges_e": {"Cs": 0.77, "Pb": 0.97, "Np": 1.9, "Se": -1.03}, "mean_basin_volumes_Å3": {"Cs": 38.1, "Pb": 25.9, "Np": 20.4, "Se": 36.7}}, "structure": {"cell": {"a": 7.559, "b": 13.056, "c": 8.603, "beta": 106.78}, "sites": [["Cs", "2a", 0, 0, 0], ["Cs", "4g", 0, 0.3228, 0], ["Pb", "4h", 0, 0.1653, 0.5], ["Np", "2d", 0, 0.5, 0.5], ["Se", "4i", 0.2551, 0, 0.6942], ["Se", "8j", 0.2178, 0.3446, 0.6889]], "relaxed_in": "r²SCAN+rVV10", "starting_structure": "a calculated one from the Alexandria database"}, "ground_state": {"method": "r²SCAN+rVV10", "program": "our DFT code", "energy_above_hull_meV_per_atom": 0, "magnetic_order": "antiferromagnetic", "kind_of_order_is_decided_in_this_method": false}, "notes_on_the_results": {"notes": ["The remaining notes are on the crystal's structure and ground state.", "The magnetic order is undecided, since the states that were compared may fill their orbitals differently.", "The ground state's Fermi level lies about 0.4 eV below a gap of about 0.8 eV, with 2 holes between them for every 24 atoms. r²SCAN puts the filled 5f levels of neptunium too high and the empty ones too low, which can close a gap."]}, "run_times": {"this_property": ["Our DFT code, r²SCAN+rVV10 single point with Bader charges (24 atoms, 60 k-points, spin-polarised): 17 min on 16 vCPUs (AMD EPYC)."]}}